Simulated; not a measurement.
{"formula": "Cr3B2", "space_group": "P4/mbm", "property": "magnetic moments under pressure", "method": {"name": "r²SCAN, from cells of slightly less and more volume with the shape and atoms relaxed, at 0 K", "program": "dft", "known_error": "In our tests of r²SCAN on three strongly magnetic metals, the net moment's fall with pressure was within 12% of the measured one in two of them, but three times too small in YFe₂, and in 29 crystals whose d ln m/d ln V was 1 or more, another meta-GGA found no magnetic order in half, and typically differed by a factor of two in the rest."}, "notes": ["The remaining notes are on the crystal's structure and ground state.", "r²SCAN puts the magnetic metals Cr, Fe and Co too low in energy beside many of their compounds, so one that has been made can seem unstable, most of all where that element is among its competing phases.", "r²SCAN can give a metal moments that are too large, or that the real one lacks, and can choose the wrong order."], "caution": "The crystal's structure or ground state is in some doubt; see the notes after the results.", "structure": {"cell": {"a": 5.561, "c": 2.874}, "sites": [["Cr", "2a", 0, 0, 0], ["Cr", "4h", 0.1766, 0.6766, 0.5], ["B", "4g", 0.3853, 0.8853, 0]], "relaxed_in": "r²SCAN", "starting_structure": "a calculated one, made by putting other elements into a structure from the Materials Project or the Crystallography Open Database and relaxing it with the learned potential PET-OMat"}, "values": {"log_moment_slope_with_log_volume": 10.0, "hydrostatic_bulk_modulus_GPa": 246}, "ground_state": {"method": "r²SCAN", "program": "dft", "energy_above_hull_meV_per_atom": 34, "magnetic_order": "ferrimagnetic"}, "notes_on_the_results": {"notes": ["With 2% less and more volume (steps of 0.02 in ln V), and the shape and atoms relaxed, in the same magnetic order, the pressure changes by +5.15 and −4.67 GPa, which is a bulk modulus of 246 GPa. Each 1% of volume changes a by 0.34% and c by 0.31%.", "The integral of the spin density's size, which is 0.47 μB per atom, changes by −21.67% when squeezed and by +18.47% when stretched, so d ln m/d ln V is 10.03. The net moment changes by −0.029 and −0.051 μB per formula unit.", "The remaining notes are on the crystal's structure and ground state.", "In its magnetic order, a distortion shifts atoms by up to 0.01 Å, which is averaged out in the structure that is given."]}, "run_times": {"this_property": ["r²SCAN relaxation in a fixed cell, 6 runs (20 atoms, 500 k-points, spin-polarised): from 54 s (2 steps) to 1.8 min (5 steps) on 16 vCPUs (AMD EPYC), summing to 7.8 min."]}}